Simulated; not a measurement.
{"formula": "CuH", "space_group": "P6_3mc", "property": "relaxed structure and ground state", "method": {"name": "vdW-DF-cx", "program": "VASP 6.6.1", "in_general": "The crystal is relaxed with density functional theory in VASP, a plane-wave PAW code, using vdW-DF-cx, a nonlocal van der Waals functional, with spin. DFT starts from a learned potential's guess (PET-MAD or PET-OMat) where that lies near the starting structure, and from the starting structure too where the guess goes far. A few collinear magnetic orders are tried wherever a moment survives, and the relaxation keeps the starting symmetry unless such an order lowers it. All this is at 0 K, for perfectly ordered crystals, without zero-point energy, spin–orbit coupling or a Hubbard U. VASP gives the energies, forces and stresses, and our own optimiser moves the atoms and the cell, with the stress corrected for the finite cutoff."}, "values": {"volume_Å3_per_atom": 7.85, "density_g_per_cm3": 6.83, "formation_energy_eV_per_atom": 0.142, "band_gap_eV": 0.57, "least_direct_gap_eV": 1.5, "magnetic_order": "none"}, "structure": {"cell": {"a": 2.829, "c": 4.532}, "sites": [["Cu", "2b", "1/3", "2/3", 0], ["H", "2b", "1/3", "2/3", 0.3805]], "relaxed_in": "vdW-DF-cx", "starting_structure": "a measured one from the Crystallography Open Database", "before_relaxation": {"space_group": "P6_3mc", "cell": {"a": 2.893, "c": 4.614}, "sites": [["Cu", "2b", "1/3", "2/3", 0], ["H", "2b", "1/3", "2/3", 0.385]]}}, "measured": ["Measured at an unlisted temperature: a = 2.893 Å and c = 4.614 Å (Wyckoff, Crystal Structures, volume 1, 1963; COD 9008866). The relaxed volume is 6.1% smaller. In the measured cell, the relaxed fractional coordinates put every atom within 0.01 Å of its measured place."], "notes_on_the_results": {"notes": ["Relaxed CuH: space group P6_3mc, 4 atoms in the primitive cell, 7.85 Å³ per atom, 6.83 g/cm³", "Neighbours: Cu has 4 H at 1.72 Å and 12 Cu (6 at 2.79 and 6 at 2.83 Å) [CuH₄ tetrahedron]. H has 4 Cu at 1.72 Å.", "Formation energy: 0.142 eV per atom, from fcc Cu (space group Fm-3m) and H₂ molecules.", "Magnetism: no moments survive from a start with parallel spins.", "Band gap (vdW-DF-cx): 0.57 eV, indirect, from a point near k = (0.24, 0.24, 0) to Γ. The least direct gap is 1.50 eV, at a point near k = (0.33, 0.33, 0). Here k is in the reciprocal axes of the conventional cell."]}, "run_times": {"this_calculation": ["VASP, vdW-DF-cx single point, 3 runs (4 atoms): from 10 s (196 k-points, spin-polarised, light settings) to 20 s (847 k-points) on 16 vCPUs, summing to 50 s.", "The learned potential PET-OMat, finite-difference Hessian to precondition DFT's relaxation (4 atoms): 12 s on 4 vCPUs (AMD EPYC).", "VASP, vdW-DF-cx relaxation (4 atoms, 405 k-points, 4 steps): 37 s on 16 vCPUs (Intel Xeon).", "VASP, vdW-DF-cx single point with band energies (4 atoms, 847 k-points, bands at 363 k-points): 32 s on 16 vCPUs (Intel Xeon).", "Together these used 33 vCPU-minutes."]}}